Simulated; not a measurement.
{"formula": "Cu6Zn6In", "space_group": "Immm", "property": "plasma frequency and Fermi velocity", "method": {"name": "r²SCAN", "program": "The DFT code and BoltzTraP2 26.3.1", "known_error": "In our tests on 28 metals, its plasma frequencies missed the measured ones by 13% in the median and were mostly too high, most of all in the magnets Fe and FeSn, at 1.7 and 2.6 times the measured."}, "notes": ["BoltzTraP2 interpolated the bands from 530 irreducible k-points. The sums over the Fermi surface are at 300 K, without spin–orbit coupling. The plasma frequency is Drude's, unscreened. All electrons are taken to have one mean free path λ, which isn't calculated. Correlations that make electrons heavier are left out."], "structure": {"cell": {"a": 4.915, "b": 8.426, "c": 8.54}, "sites": [["Cu", "4g", 0, 0.2293, 0], ["Cu", "8k", 0.25, 0.25, 0.25], ["Zn", "4h", 0, 0.1566, 0.5], ["Zn", "4i", 0, 0, 0.2002], ["Zn", "4j", 0.5, 0, 0.3495], ["In", "2b", 0, 0.5, 0.5]], "relaxed_in": "r²SCAN", "starting_structure": "a calculated one from the Alexandria database"}, "values": {"plasma_frequency_eV": 5.62, "rms_fermi_velocity_1e5_m_per_s": 9.41, "resistivity_times_mean_free_path_1e-16_ohm_m2": 15.5, "lowest_plasma_frequency_eV": 5.05, "highest_plasma_frequency_eV": 6.09, "resistivity_times_mean_free_path_along_best_axis_1e-16_ohm_m2": 13.8, "resistivity_times_mean_free_path_along_worst_axis_1e-16_ohm_m2": 18.5}, "ground_state": {"method": "r²SCAN", "program": "dft", "energy_above_hull_meV_per_atom": 47, "magnetic_order": "none"}, "notes_on_the_results": {"notes": ["The plasma frequency is 6.09 eV along b, 5.68 along c and 5.05 along a, with a root mean square of 5.62. On their own k-mesh, these sums have 0.19 states per eV and atom at the Fermi level.", "The resistivity times λ is 13.8 × 10⁻¹⁶ Ω m² along b, 15.0 along c and 18.5 along a, with a harmonic mean of 15.5."]}, "run_times": {"this_property": ["r²SCAN single point with band energies, 5 runs (13 atoms, 256 k-points): from 15 s (bands at 89 k-points) to 37 s (bands at 320 k-points) on 16 vCPUs (Intel Xeon), summing to 2.0 min.", "BoltzTraP2, band interpolation and Boltzmann transport, 3 runs (13 atoms): from 11 s (6 bands, 89 irreducible k-points) to 12 s (6 bands, 530 irreducible k-points) on 4 vCPUs (AMD EPYC), summing to 35 s.", "Together these used 35 vCPU-minutes."]}}